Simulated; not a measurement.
{"formula": "Ba2Mg2As2O", "space_group": "P6_3/mmc", "property": "relaxed structure and formation energy", "method": {"name": "r²SCAN+rVV10", "program": "dft"}, "notes": ["A learned potential took the relaxation's first steps, and DFT finished it. No distortion of lower symmetry was looked for, except any that an order of spins or orbitals brings, so the crystal may be unstable against one.", "The hull is built from a list of measured and predicted phases of these elements, in the same method. Most of those were relaxed by a learned potential and then loosely by DFT, which in a few left the potential's cell as it was.", "A label such as Ba1 counts that element's sites, in the structure's order.", "The formation energy is relative to bcc Ba, hcp Mg, grey As and O₂ molecules.", "Our list of phases has no other structure of this formula, so none was compared.", "The gap in r²SCAN+rVV10 is typically 20 to 30% too narrow, by our tests."], "structure": {"cell": {"a": 4.533, "c": 19.442}, "sites": [["Ba", "2a", 0, 0, 0], ["Ba", "2b", 0, 0, 0.25], ["Mg", "4f", "1/3", "2/3", 0.1472], ["As", "4f", "1/3", "2/3", 0.6104], ["O", "2c", "1/3", "2/3", 0.25]], "relaxed_in": "r²SCAN+rVV10", "before_relaxation": {"source": "a calculated one from the Open Quantum Materials Database", "space_group": "P6_3/mmc", "cell": {"a": 4.578, "c": 19.571}, "sites": [["Ba", "2a", 0, 0, 0], ["Ba", "2b", 0, 0, 0.25], ["Mg", "4f", "1/3", "2/3", 0.1472], ["As", "4f", "1/3", "2/3", 0.6099], ["O", "2c", "1/3", "2/3", 0.25]]}}, "values": {"formation_energy_eV_per_atom": -1.708, "energy_above_hull_meV_per_atom": 67, "cohesive_energy_eV_per_atom": 4.14, "band_gap_eV": 1.45, "gap_is_direct": false, "least_direct_gap_eV": 1.74, "density_g_per_cm3": 4.69, "volume_Å3_per_atom": 24.72, "magnetic_order": "none", "dimensions_of_bonding": 3, "is_polar": false, "nearest_neighbours_Å": {"Mg–O": 2.0, "Ba–O": 2.62, "Mg–As": 2.71, "Ba–As": 3.38}, "neighbours": {"Ba1": "6 As at 3.38 Å [BaAs₆ octahedron, angles 84 to 96°]", "Ba2": "3 O at 2.62 Å [BaO₃ trigonal plane]", "Mg": "1 O at 2.00 Å and 3 As at 2.71 Å [MgOAs₃ tetrahedron, angles 105 to 113°]", "As": "3 Mg at 2.71 Å and 3 Ba at 3.38 Å", "O": "2 Mg at 2.00 Å (180° apart) and 3 Ba at 2.62 Å"}, "shortest_distances_of_other_pairs_Å": {"Ba–Mg": 3.29, "Mg–Mg": 4.0}, "lowest_mixture_of_other_formulas": [{"formula": "Ba2MgAs2", "space_group": "Ibam", "share_of_atoms": 0.714, "formation_energy_eV_per_atom": -1.275, "structure_is_by_analogy": true}, {"formula": "MgO", "space_group": "Fm-3m", "share_of_atoms": 0.286, "formation_energy_eV_per_atom": -3.026, "structure_is_from": "the Materials Project"}], "energy_above_that_mixture_meV_per_atom": 67}, "notes_on_the_results": {"notes": ["Through its 6 As, Ba1 shares edges with 6 Ba and 6 Mg, and corners with 6 Mg. Through its 3 O, Ba2 shares corners with 6 Ba (Ba–O–Ba 120°) and 6 Mg. Through its 3 As and 1 O, Mg shares edges with 3 Ba, and corners with 6 Ba and 7 Mg (Mg–O/As–Mg 113 to 180°).", "No moments survive from a start with parallel spins.", "The band gap is indirect, from Γ to M. The least direct gap lies at M."], "on_the_method": {"known_error": "On compounds with a large volume per atom in our tests, it missed measured formation enthalpies by 0.06 eV per atom and volumes by 1.7% on average. Its competing phases and elements may have used any of our builds. Put on one zero, their energies agreed within 0.13 meV per atom in nine of ten, but about one magnetic run in fifty ended in another state."}}, "run_times": {"relaxation_and_ground_state": ["The learned potential PET-MAD, first guess at the structure, which DFT may not use (14 atoms): 19 s on 4 vCPUs (AMD EPYC).", "r²SCAN+rVV10 single point, 2 runs (14 atoms): 14 s (128 k-points) and 17 s (50 k-points, spin-polarised) on 4 vCPUs (AMD EPYC).", "r²SCAN+rVV10 relaxation (14 atoms, 50 k-points, 6 steps): 9 s on 16 vCPUs (AMD EPYC).", "r²SCAN+rVV10 single point with band energies (14 atoms, 50 k-points, bands at 44 k-points): 8 s on 16 vCPUs (AMD EPYC).", "r²SCAN+rVV10 single point with band energies (14 atoms, 50 k-points, bands at 19 k-points): 16 s on 4 vCPUs (AMD EPYC).", "Together these used 8.9 vCPU-minutes."]}}